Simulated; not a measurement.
{"formula": "KEuSiS4", "space_group": "P2_1", "property": "relaxed structure and ground state", "method": {"name": "r²SCANh", "program": "dft", "in_general": "The crystal is relaxed with density functional theory in a plane-wave PAW code, using r²SCANh, a hybrid of r²SCAN with a tenth of exact exchange, with spin. DFT starts from a learned potential's guess (PET-MAD or PET-OMat) where that lies near the starting structure, and from the starting structure too where the guess goes far. A few collinear magnetic orders are tried wherever a moment survives, and the relaxation keeps the starting symmetry unless such an order lowers it. All this is at 0 K, for perfectly ordered crystals, without zero-point energy, spin–orbit coupling, a Hubbard U or long-range dispersion forces. Here r²SCAN relaxes each crystal first and searches its magnetic orders. r²SCANh then relaxes it again on a coarser k-mesh, and its energy is corrected to the usual mesh by the change that r²SCAN shows between the two. That leaves an error of about 2 meV per atom in an insulator, and up to 20 in a metal. Where both functionals give a crystal no moments and a gap of over 0.15 eV, and r²SCAN shows that the coarser mesh displaces its structure, that is corrected in the same way."}, "notes": ["Eu's 4f electrons are in the valence. Functionals often place such levels poorly, and we haven't tested r²SCANh on them."], "caution": "Some of these results are doubtful; see the notes after them.", "values": {"volume_Å3_per_atom": 25.68, "density_g_per_cm3": 3.21, "formation_energy_eV_per_atom": -1.493, "band_gap_eV": 0.68, "least_direct_gap_eV": 0.7, "magnetic_order": "ferromagnetic", "net_spin_moment_μB_per_formula_unit": 6.0, "largest_atomic_spin_moment_μB": 6.28}, "structure": {"cell": {"a": 6.539, "b": 6.702, "c": 8.591, "beta": 107.25}, "sites": [["K", "2a", 0.2306, 0, 0.4338], ["Eu", "2a", 0.2664, 0.0302, 0.9457], ["Si", "2a", 0.2813, 0.4831, 0.1795], ["S", "2a", 0.0848, 0.4339, 0.9372], ["S", "2a", 0.0876, 0.48, 0.3354], ["S", "2a", 0.4837, 0.7547, 0.7735], ["S", "2a", 0.4668, 0.7473, 0.2053]], "relaxed_in": "r²SCANh", "starting_structure": "a measured one from the Crystallography Open Database", "before_relaxation": {"space_group": "P2_1", "cell": {"a": 6.426, "b": 6.582, "c": 8.566, "beta": 107.83}, "sites": [["K", "2a", 0.2251, 0, 0.434], ["Eu", "2a", 0.2701, 0.02, 0.9493], ["Si", "2a", 0.2835, 0.4871, 0.18], ["S", "2a", 0.0858, 0.441, 0.9343], ["S", "2a", 0.0884, 0.4863, 0.3355], ["S", "2a", 0.4795, 0.751, 0.7733], ["S", "2a", 0.4811, 0.7504, 0.2095]]}}, "measured": ["Measured at 170 K: a = 6.426 Å, b = 6.582 Å, c = 8.566 Å and β = 107.83° (Evenson and Dorhout, Inorganic Chemistry, 2001; COD 4319634). The relaxed volume is 4.2% larger. In the measured cell, the relaxed fractional coordinates put every atom within 0.09 Å of its measured place."], "notes_on_the_results": {"notes": ["Relaxed KEuSiS₄: space group P2_1, 14 atoms in the primitive cell, 25.68 Å³ per atom, 3.21 g/cm³", "Neighbours: K has 8 S at 3.27 to 3.64 Å [1 more S at 4.31 Å]. Eu has 7 S at 2.83 to 2.98 Å. Si has 4 S (1 at 2.10 and 3 at 2.12 Å) [SiS₄ tetrahedron, angles 103 to 114°]. S1 has 1 Si at 2.12 Å, 2 Eu at 2.84 and 2.95 Å and 1 K at 3.27 Å. S2 has 1 Si at 2.10 Å, 1 Eu at 2.83 Å and 3 K (1 at 3.28, 1 at 3.39 and 1 at 3.64 Å). S3 and S4 have 1 Si at 2.12 Å, 2 Eu at 2.86 to 2.98 Å and 2 K at 3.30 to 3.56 Å. The shortest Eu–Si distance is 3.44 Å and K–Si 3.87 Å.", "Formation energy: −1.493 eV per atom, from bcc K (space group Im-3m), distorted bcc Eu (space group Cmme, antiferromagnetic in the lowest state that our search found in r²SCANh), Si (space group Fd-3m) and orthorhombic S₈ (space group Fddd).", "A moment of about 6 μB marks Eu as trivalent, or nearly so. The real trivalent ion has no moment in its ground state, since its orbital moment, which is left out here, cancels its spin. Functionals also tend to put its one empty majority-spin 4f level too low, which can make a gap far too narrow.", "Magnetism: ferromagnetic, with a net moment of 6.00 μB per formula unit (μ₀M = 0.389 T). The moments within atomic spheres, whose radii are about 0.4 of each atom's shortest bond and so grow with it, are Eu 6.28, S1 −0.06, S2 −0.05, S3 −0.05, S4 −0.06 μB. r²SCAN searched the magnetic orders from ten collinear starts. r²SCANh ran two states with opposed spins, and the lowest was then relaxed in it too. In r²SCANh that lies 0.0 meV per Eu above parallel spins, which is too little to rank them. In r²SCAN itself, the best order with opposed spins lies within 0.1 meV per Eu of parallel spins.", "r²SCANh began from r²SCAN's result, and ran on a coarser k-mesh. r²SCAN makes this crystal a metal, unlike r²SCANh, so it can't correct the energy for that mesh, which may leave it off by a few meV per atom.", "r²SCAN had relaxed the crystal to 25.85 Å³ per atom.", "The first relaxation, in r²SCAN, ended with no gap, so r²SCANh was also started from the starting structure. That start ended within 4 meV per atom of the first, which is too near to rank them on these k-meshes. The first one's result is given.", "Band gap (r²SCANh): 0.68 eV, indirect, from Γ to a point near k = (0, 0.29, 0.5). Both edges belong to the majority spin. The least direct gap within one spin is 0.70 eV, at the zone-boundary point k = (0, 0, 0.5). On this structure r²SCAN's gap is 0.05 eV, and its least direct gap within one spin is 0.07 eV. Here k is in the reciprocal axes of the conventional cell."], "on_the_method": {"caveats": ["A moment of about 6 μB marks Eu as trivalent, or nearly so. The real trivalent ion has no moment in its ground state, since its orbital moment, which is left out here, cancels its spin. Functionals also tend to put its one empty majority-spin 4f level too low, which can make a gap far too narrow."]}}, "run_times": {"this_calculation": ["r²SCAN single point, 4 runs (14 atoms, spin-polarised): from 20 s (30 k-points) to 36 s (48 k-points) on 4 vCPUs, summing to 2.0 min.", "r²SCAN single point, 40 runs (spin-polarised): from 10 s (14 atoms, 96 k-points, light settings) to 2.4 min (28 atoms, 140 k-points) on 16 vCPUs, summing to 22 min.", "r²SCAN relaxation (14 atoms, 120 k-points, spin-polarised, 6 steps): 73 s on 16 vCPUs (Intel Xeon).", "r²SCAN+U single point, 12 runs (14 atoms, spin-polarised): from 16 s to 35 s (both of those: 36 k-points, light settings) on 4 vCPUs, summing to 4.9 min.", "r²SCAN+U single point, 29 runs (spin-polarised): from 7 s (14 atoms, 36 k-points, light settings) to 67 s (28 atoms, 63 k-points) on 16 vCPUs, summing to 8.6 min.", "r²SCAN+U search for the lowest filling of the orbitals, 2 runs (14 atoms, 12 k-points, spin-polarised, light settings): 2.0 to 3.0 min each on 4 vCPUs.", "r²SCAN+U search for the lowest filling of the orbitals, 2 runs (28 atoms, 9 k-points, spin-polarised, light settings): 36 s to 1.8 min each on 16 vCPUs.", "r²SCANh single point, 6 runs (spin-polarised): from 58 s (14 atoms, 48 k-points) to 2.2 min (28 atoms, 24 k-points) on 32 vCPUs, summing to 10 min.", "r²SCANh single point (14 atoms, 24 k-points, spin-polarised): 25 s on 16 vCPUs (AMD EPYC).", "PBEsol+U single point, 8 runs (spin-polarised): from 17 s (14 atoms, 12 k-points) to 1.7 min (28 atoms, 9 k-points) on 4 vCPUs, summing to 7.3 min.", "PBEsol+U search for the lowest filling of the orbitals, 7 runs (spin-polarised, light settings): from 98 s (14 atoms, 12 k-points) to 17 min (28 atoms, 9 k-points) on 4 vCPUs, summing to 54 min.", "r²SCANh single point, 6 runs (spin-polarised): from 6.1 min (14 atoms, 48 k-points) to 49 min (28 atoms, 24 k-points) on 32 vCPUs, summing to 2.6 h.", "r²SCANh single point (14 atoms, 24 k-points, spin-polarised): 8.4 min on 16 vCPUs (Intel Xeon).", "r²SCANh relaxation, 6 runs (spin-polarised): from 2.7 min (14 atoms, 48 k-points, 4 steps) to 8.5 min (28 atoms, 24 k-points, 6 steps) on 32 vCPUs, summing to 36 min.", "PBEsol+U single point, 6 runs (spin-polarised): from 9 s (14 atoms, 12 k-points) to 40 s (28 atoms, 9 k-points) on 4 vCPUs (AMD EPYC), summing to 2.1 min.", "r²SCAN single point with band energies, 2 runs (14 atoms, 240 k-points, spin-polarised): 24 s (bands at 29 k-points) and 83 s (bands at 194 k-points) on 16 vCPUs (AMD EPYC).", "r²SCANh single point with band energies, 2 runs (14 atoms, 24 k-points, spin-polarised): 39 s (bands at 3 k-points) and 52 s (bands at 5 k-points) on 16 vCPUs (AMD EPYC).", "r²SCANh single point with band energies (14 atoms, 24 k-points, bands at 3 k-points, spin-polarised): 3.9 min on 16 vCPUs (AMD EPYC).", "Together these used 127 vCPU-hours."]}}